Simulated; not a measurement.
{"series": "Guests in place of Al at the coincidence interface of Al3Sc(111) with O-terminated α-quartz SiO2(0001)", "what_changes": "the guest", "about": "These values are gathered from the members' own records, and the series may have further members that aren't given here. A pair of members is compared in the methods that have both. The methods disagree on it if two put it in opposite orders, each by more than any stated margin, and it's otherwise too close to tell if one is within that margin. Signs are counted likewise. A percentage is null where the mean size is within the margin. Agreement between methods doesn't show that they're right.", "quantities": [{"quantity": "segregation energy, in eV: the guest's lowest form at the interface less its lowest in the bulk, so negative where it's bound", "methods_and_checks": [{"for": ["Si in place of Al", "P in place of Al", "S in place of Al", "Cl in place of Al", "Sc in place of Al", "Ti in place of Al", "Ni in place of Al", "Cu in place of Al", "Ru in place of Al", "W in place of Al"], "about": "r²SCAN relaxations, from a learned potential's search, with the other methods as single points on those structures, scaled to their own lattices. They're at 0 K, with one guest in a small periodic cell. A guest is kept to its named sort of site, in the bulk too, though it may prefer another. In our tests on 6 cases at interfaces, twice the area moved the lowest segregation energy by 0.04 eV on average (8% of the mean size, and at most 0.11 eV), and the change in the work of separation by 0.07 eV on average (8% of the mean size, and at most 0.18 eV). Harder searches on other potentials found a form over 0.05 eV lower, in the bulk or at the interface, in none of 20 random cases, and on the faces in 4 of 20. None of those tests had a compound wire or SiO2. Too few measurements could be compared to pass or fail our segregation energies at interfaces. Against the only one, a loosely measured enthalpy at Al's interface with Al₂O₃, r²SCAN bound the guest too weakly, by 57% of the measured size."}, {"for": ["Mn in place of Al", "Co in place of Al"], "about": "r²SCAN relaxations, from a learned potential's search, with the other methods as single points on those structures, scaled to their own lattices. They're at 0 K, with one guest in a small periodic cell. A guest is kept to its named sort of site, in the bulk too, though it may prefer another. In our tests on 6 cases at interfaces, twice the area moved the lowest segregation energy by 0.04 eV on average (8% of the mean size, and at most 0.11 eV), and the change in the work of separation by 0.07 eV on average (8% of the mean size, and at most 0.18 eV). Harder searches on other potentials found a form over 0.05 eV lower, in the bulk or at the interface, in none of 20 random cases, and on the faces in 4 of 20. None of those tests had a compound wire or SiO2. Too few measurements could be compared to pass or fail our segregation energies at interfaces. Against the only one, a loosely measured enthalpy at Al's interface with Al₂O₃, r²SCAN bound the guest too weakly, by 57% of the measured size."}], "members": [{"member": "Si in place of Al", "r²SCAN": -0.68, "PBEsol": -0.39, "RPBE": -0.61}, {"member": "P in place of Al", "r²SCAN": -1.95, "PBEsol": -1.52, "RPBE": -1.72}, {"member": "S in place of Al", "r²SCAN": -3.04, "PBEsol": -2.57, "RPBE": -2.75}, {"member": "Cl in place of Al", "r²SCAN": -3.93, "PBEsol": -3.32, "RPBE": -3.49}, {"member": "Sc in place of Al", "r²SCAN": -2.0, "PBEsol": -1.89, "RPBE": -1.68}, {"member": "Ti in place of Al", "note": "In PBEsol and RPBE, at the interface, there's no value. Another form or spin state lies over 0.05 eV below r²SCAN's lowest there, in those methods.", "r²SCAN": -0.65}, {"member": "Mn in place of Al", "r²SCAN": -0.19}, {"member": "Co in place of Al", "note": "A form that counts at the interface moves three or more of the host's atoms by over 0.6 Å in this narrow cell, so its energy may depend on the coverage. ", "r²SCAN": -1.16, "PBEsol": -1.06, "RPBE": -1.15}, {"member": "Ni in place of Al", "r²SCAN": -1.32, "PBEsol": -1.03, "RPBE": -1.12}, {"member": "Cu in place of Al", "r²SCAN": -0.89, "PBEsol": -0.63, "RPBE": -0.74}, {"member": "Ru in place of Al", "r²SCAN": -0.54, "PBEsol": -0.21, "RPBE": -0.45}, {"member": "W in place of Al", "r²SCAN": -0.44, "PBEsol": -0.41, "RPBE": -0.35}], "agreement": {"margin": 0.05, "PBEsol against r²SCAN": {"on_each_member's_sign": {"agree": 10, "disagree": 0}, "on_each_pair's_order": {"agree": 41, "disagree": 1, "too_close_to_tell": 3}, "mean_difference": 0.292, "mean_absolute_difference_as_percent_of_the_mean_size": 18.3, "mean_absolute_difference_in_changes_between_members_as_percent_of_their_mean_size": 16.3}, "RPBE against r²SCAN": {"on_each_member's_sign": {"agree": 10, "disagree": 0}, "on_each_pair's_order": {"agree": 43, "disagree": 0, "too_close_to_tell": 2}, "mean_difference": 0.189, "mean_absolute_difference_as_percent_of_the_mean_size": 11.8, "mean_absolute_difference_in_changes_between_members_as_percent_of_their_mean_size": 12.0}}}, {"quantity": "change in the ideal work of separation, in eV for each guest, when the interface is parted into two free faces, with the guest on the face of the wire", "methods_and_checks": [{"for": ["Si in place of Al", "P in place of Al", "S in place of Al", "Cl in place of Al", "Sc in place of Al", "Ti in place of Al", "Ni in place of Al", "Cu in place of Al", "Ru in place of Al", "W in place of Al"], "about": "r²SCAN relaxations, from a learned potential's search, with the other methods as single points on those structures, scaled to their own lattices. They're at 0 K, with one guest in a small periodic cell. A guest is kept to its named sort of site, in the bulk too, though it may prefer another. In our tests on 6 cases at interfaces, twice the area moved the lowest segregation energy by 0.04 eV on average (8% of the mean size, and at most 0.11 eV), and the change in the work of separation by 0.07 eV on average (8% of the mean size, and at most 0.18 eV). Harder searches on other potentials found a form over 0.05 eV lower, in the bulk or at the interface, in none of 20 random cases, and on the faces in 4 of 20. None of those tests had a compound wire or SiO2. This sort missed its lab check, of the sign of a guest's effect on adhesion. With the guest in the lowest form that counted on either face, r²SCAN (in some cases r²SCAN+rVV10) had the right sign in 12 of 13 cases where it lowers a measured adhesion, and in 6 of 11 where it raises one (3 of 11 before we found values on oxides' faces unsound, and stopped counting them). With the guest kept on the wire's face those were 9 of 13 and 9 of 11. Most of the measurements are loose, and a bare face can be far more reactive than a real one."}, {"for": ["Mn in place of Al"], "about": "r²SCAN relaxations, from a learned potential's search, with the other methods as single points on those structures, scaled to their own lattices. They're at 0 K, with one guest in a small periodic cell. A guest is kept to its named sort of site, in the bulk too, though it may prefer another. In our tests on 6 cases at interfaces, twice the area moved the lowest segregation energy by 0.04 eV on average (8% of the mean size, and at most 0.11 eV), and the change in the work of separation by 0.07 eV on average (8% of the mean size, and at most 0.18 eV). Harder searches on other potentials found a form over 0.05 eV lower, in the bulk or at the interface, in none of 20 random cases, and on the faces in 4 of 20. None of those tests had a compound wire or SiO2. This sort missed its lab check, of the sign of a guest's effect on adhesion. With the guest in the lowest form that counted on either face, r²SCAN (in some cases r²SCAN+rVV10) had the right sign in 12 of 13 cases where it lowers a measured adhesion, and in 6 of 11 where it raises one (3 of 11 before we found values on oxides' faces unsound, and stopped counting them). With the guest kept on the wire's face those were 9 of 13 and 9 of 11. Most of the measurements are loose, and a bare face can be far more reactive than a real one."}], "members": [{"member": "Si in place of Al", "note": "In r²SCAN, PBEsol and RPBE, on the faces, the cell without the guest is magnetic, and the guest can change its moments. The clean Al3Sc parts more easily within itself, so this isn't where the joint would break, and its own atoms may also gain by staying on the other face. So its faces are metastable, and the value of a guest that disturbs them is unsure by up to about 3.8 eV. The bare oxygen-rich face is far more reactive than a real one, and the lowest way of pairing its oxygens wasn't searched for.", "r²SCAN": 0.1, "PBEsol": -0.11, "RPBE": 0.09}, {"member": "P in place of Al", "note": "In r²SCAN, PBEsol and RPBE, on the faces, the cell without the guest is magnetic, and the guest can change its moments. The clean Al3Sc parts more easily within itself, so this isn't where the joint would break, and its own atoms may also gain by staying on the other face. So its faces are metastable, and the value of a guest that disturbs them is unsure by up to about 3.8 eV. The bare oxygen-rich face is far more reactive than a real one, and the lowest way of pairing its oxygens wasn't searched for.", "r²SCAN": 0.17, "PBEsol": 0.06, "RPBE": 0.12}, {"member": "S in place of Al", "note": "In r²SCAN, PBEsol and RPBE, on the faces, the cell without the guest is magnetic, and the guest can change its moments. The clean Al3Sc parts more easily within itself, so this isn't where the joint would break, and its own atoms may also gain by staying on the other face. So its faces are metastable, and the value of a guest that disturbs them is unsure by up to about 3.8 eV. The bare oxygen-rich face is far more reactive than a real one, and the lowest way of pairing its oxygens wasn't searched for.", "r²SCAN": -0.19, "PBEsol": -0.17, "RPBE": -0.15}, {"member": "Cl in place of Al", "note": "A form on the faces that relaxed about 0.1 eV lower isn't counted, since in it the guest or a host's atom moved to the other element's site. In r²SCAN, PBEsol and RPBE, on the faces, the cell without the guest is magnetic, and the guest can change its moments. The clean Al3Sc parts more easily within itself, so this isn't where the joint would break, and its own atoms may also gain by staying on the other face. So its faces are metastable, and the value of a guest that disturbs them is unsure by up to about 3.8 eV. The bare oxygen-rich face is far more reactive than a real one, and the lowest way of pairing its oxygens wasn't searched for.", "r²SCAN": -0.27, "PBEsol": -0.25, "RPBE": -0.37}, {"member": "Sc in place of Al", "note": "In r²SCAN, PBEsol and RPBE, on the faces, the cell without the guest is magnetic, and the guest can change its moments. The clean Al3Sc parts more easily within itself, so this isn't where the joint would break, and its own atoms may also gain by staying on the other face. So its faces are metastable, and the value of a guest that disturbs them is unsure by up to about 3.8 eV. The bare oxygen-rich face is far more reactive than a real one, and the lowest way of pairing its oxygens wasn't searched for.", "r²SCAN": 0.83, "PBEsol": 0.86, "RPBE": 0.7}, {"member": "Ti in place of Al", "note": "In PBEsol and RPBE, at the interface, there's no value. Another form or spin state lies over 0.05 eV below r²SCAN's lowest there, in those methods. In r²SCAN, PBEsol and RPBE, on the faces, the cell without the guest is magnetic, and the guest can change its moments. The clean Al3Sc parts more easily within itself, so this isn't where the joint would break, and its own atoms may also gain by staying on the other face. So its faces are metastable, and the value of a guest that disturbs them is unsure by up to about 3.8 eV. The bare oxygen-rich face is far more reactive than a real one, and the lowest way of pairing its oxygens wasn't searched for.", "r²SCAN": 0.44}, {"member": "Mn in place of Al", "r²SCAN": 0.17}, {"member": "Ni in place of Al", "note": "In r²SCAN, PBEsol and RPBE, on the faces, the cell without the guest is magnetic, and the guest can change its moments. The clean Al3Sc parts more easily within itself, so this isn't where the joint would break, and its own atoms may also gain by staying on the other face. So its faces are metastable, and the value of a guest that disturbs them is unsure by up to about 3.8 eV. The bare oxygen-rich face is far more reactive than a real one, and the lowest way of pairing its oxygens wasn't searched for.", "r²SCAN": 1.26, "PBEsol": 1.07, "RPBE": 1.13}, {"member": "Cu in place of Al", "note": "In r²SCAN, PBEsol and RPBE, on the faces, the cell without the guest is magnetic, and the guest can change its moments. The clean Al3Sc parts more easily within itself, so this isn't where the joint would break, and its own atoms may also gain by staying on the other face. So its faces are metastable, and the value of a guest that disturbs them is unsure by up to about 3.8 eV. The bare oxygen-rich face is far more reactive than a real one, and the lowest way of pairing its oxygens wasn't searched for.", "r²SCAN": 0.96, "PBEsol": 0.73, "RPBE": 0.8}, {"member": "Ru in place of Al", "note": "In r²SCAN, PBEsol and RPBE, on the faces, the cell without the guest is magnetic, and the guest can change its moments. The clean Al3Sc parts more easily within itself, so this isn't where the joint would break, and its own atoms may also gain by staying on the other face. So its faces are metastable, and the value of a guest that disturbs them is unsure by up to about 3.8 eV. The bare oxygen-rich face is far more reactive than a real one, and the lowest way of pairing its oxygens wasn't searched for.", "r²SCAN": 0.59, "PBEsol": 0.26, "RPBE": 0.57}, {"member": "W in place of Al", "note": "In r²SCAN, PBEsol and RPBE, on the faces, the cell without the guest is magnetic, and the guest can change its moments. The clean Al3Sc parts more easily within itself, so this isn't where the joint would break, and its own atoms may also gain by staying on the other face. So its faces are metastable, and the value of a guest that disturbs them is unsure by up to about 3.8 eV. The bare oxygen-rich face is far more reactive than a real one, and the lowest way of pairing its oxygens wasn't searched for.", "r²SCAN": 0.24, "PBEsol": 0.23, "RPBE": 0.25}], "agreement": {"margin": 0.05, "all methods": {"on_each_member's_sign": {"agree": 8, "disagree": 1}, "on_each_pair's_order": {"agree": 33, "disagree": 1, "too_close_to_tell": 2}}, "PBEsol against r²SCAN": {"on_each_member's_sign": {"agree": 8, "disagree": 1}, "on_each_pair's_order": {"agree": 34, "disagree": 1, "too_close_to_tell": 1}, "mean_difference": -0.112, "mean_absolute_difference_as_percent_of_the_mean_size": 24.9, "mean_absolute_difference_in_changes_between_members_as_percent_of_their_mean_size": 24.7}, "RPBE against r²SCAN": {"on_each_member's_sign": {"agree": 9, "disagree": 0}, "on_each_pair's_order": {"agree": 35, "disagree": 0, "too_close_to_tell": 1}, "mean_difference": -0.0611, "mean_absolute_difference_as_percent_of_the_mean_size": 14.1, "mean_absolute_difference_in_changes_between_members_as_percent_of_their_mean_size": 13.4}}}]}